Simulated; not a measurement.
{"formula": "Ba4CaMn2MoO12", "space_group": "R3m", "property": "lattice thermal conductivity", "of": {"temperature_K": 600}, "method": {"name": "the phonons' Boltzmann equation with three-phonon, four-phonon and isotope scattering but none by spins, and wave-like tunnelling between branches, on forces from r²SCAN+U", "program": "The DFT code, phono3py 4.13 and FourPhonon 1.3, with our own scripts for the force constants", "known_error": "In our tests near 300 K, some in PBEsol, crystals that were too anharmonic for this method or had imaginary modes came out at 0.3 to 4 times the measured value."}, "notes": ["The crystal is taken as perfectly ordered, and any mixing of its elements on one kind of site, as in a solid solution, would usually lower the conductivity, and greatly if their masses differ widely.", "An element's sites are numbered in the order in which the structure lists them.", "Wavevectors q are in the reciprocal axes of the conventional cell.", "The remaining notes are on the crystal's structure and ground state.", "In our tests on oxides, the gap in r²SCAN with a U missed measured ones by 0.5 eV on average, and was about as often too wide as too narrow.", "r²SCAN+U can choose the wrong magnetic order, or give one to a crystal that really has none."], "caution": "Some of these results are doubtful; see the notes after them.", "structure": {"cell": {"a": 5.85, "c": 29.124}, "sites": [["Ba", "3a", 0, 0, 0], ["Ba", "3a", 0, 0, 0.1431], ["Ba", "3a", 0, 0, 0.4052], ["Ba", "3a", 0, 0, 0.5727], ["Ca", "3a", 0, 0, 0.2801], ["Mn", "3a", 0, 0, 0.6873], ["Mn", "3a", 0, 0, 0.7736], ["Mo", "3a", 0, 0, 0.8651], ["O", "9b", 0.1469, 0.8531, 0.7344], ["O", "9b", 0.1581, 0.8419, 0.8947], ["O", "9b", 0.182, 0.818, 0.32], ["O", "9b", 0.1882, 0.8118, 0.4832]], "relaxed_in": "r²SCAN+U (U = 1.7 eV on Mn and 2.7 eV on Mo)", "starting_structure": "a calculated one from the Materials Project"}, "values": {"conductivity_W_per_m_K": null}, "ground_state": {"method": "r²SCAN+U", "program": "dft", "energy_above_hull_meV_per_atom": 11, "magnetic_order": "antiferromagnetic"}, "notes_on_the_results": {"notes": ["The conductivity isn't settled, since at 600 K the calculated widths of its phonons are on average 9.4% of their frequencies, and we trust this perturbation theory only up to 8%. Without four-phonon scattering, whose calculated rates are unsure once they are so high, the mean width would be 6.2%. The fitted force constants give no imaginary phonon.", "The solution itself came to 0.95 W/(m K), as a mean over directions. That and the figures below may be far off, and count as no values. In our tests, crystals that were too anharmonic mostly came out at 0.4 to 0.9 times their measured conductivities, but CuI at 4 times. The force constants were fitted to the forces in 36 randomly displaced supercells, with Born charges found by perturbation theory with PBEsol+U, on the crystal as relaxed in that, with a U of 3.9 eV on Mn and 4.38 eV on Mo.", "By direction, the solution came to 0.91 W/(m K) in the plane of a and b, and 1.04 along c.", "The forces are those of the antiferromagnetic state that was calculated, at 0 K. Its spins then have less symmetry than the crystal, so the fit averages the force constants over their domains, and misses the harmonic forces by 0.6%. Heat that the spins carry is left out, and so is their scattering of phonons. That scattering would lower the lattice's part, above all where the spins are disordered. In our test at 300 K, MnF₂, MnO and MnTe, and NiO and Fe₂O₃ with a U, came out at 0.7 to 1.4 times their measured conductivities, but Cr₂O₃ at 3.4 times.", "The heat capacity is 2.70 MJ/(m³ K). In displacements as large as classical thermal motion's, the cubic forces are 23% of the harmonic ones. The strongest bonds set that figure, which says little of a loosely held atom. Over all the modes, most of which carry little heat, the phonons' widths are on average 9.4% of their frequencies, and would be 6.2% without four-phonon scattering. Four-phonon collisions make 33% of the scattering of those that carry the heat.", "Half of the heat is carried by phonons below 62 cm⁻¹, and nine tenths below 360, in a spectrum that reaches 867. Half is carried by free paths of over 1.2 nm, in modes that hold 1.7% of the heat capacity. Half is carried by phonons that are faster than 2.1 km/s, and half by those that live longer than 0.76 ps. These medians follow whichever modes still carry the heat, so more scattering can raise them.", "By frequency, in steps of 100 cm⁻¹ from zero, the shares of the heat are 59, 19, 7, 5, 4 and 3%, with 2% above 600. By branch, counted from the lowest at each wavevector, the first 6 carry 13, 20, 18, 2, 2 and 1%, and the other 54 together 45%.", "These are the 8 modes with the largest shares of the heat on this mesh of 441 wavevectors, each with its number of equivalent wavevectors, its frequency, speed and lifetime, and their joint share: branch 3 at q = (0, 0, 1/3), ×2, 22 cm⁻¹, 5.6 km/s, 14 ps, 6.1%; branch 2 at q = (1/7, 0, 0), ×6, 28 cm⁻¹, 2.8 km/s, 3.8 ps, 3.7%; branch 3 at q = (1/7, 0, 0), ×6, 50 cm⁻¹, 4.8 km/s, 1.2 ps, 3.4%; branch 2 at q = (1/7, 0, 1/3), ×6, 29 cm⁻¹, 2.8 km/s, 3.1 ps, 2.6%; branch 3 at q = (0, 1/7, 1/3), ×6, 52 cm⁻¹, 4.7 km/s, 0.86 ps, 2.0%; branch 3 at q = (1/7, 0, 1/3), ×6, 51 cm⁻¹, 4.7 km/s, 0.82 ps, 1.9%; branch 1 at q = (0, 1/7, 1/3), ×6, 25 cm⁻¹, 3.2 km/s, 1.7 ps, 1.9%; branch 1 at q = (1/7, 0, 1/3), ×6, 26 cm⁻¹, 3.3 km/s, 1.5 ps, 1.7%. The modes nearest Γ also stand for the longer waves that the mesh misses, so their shares, and those of the lowest frequencies, depend on the mesh. The four-phonon rates are sampled at random, so the lifetime and share of a mode that is scattered mostly that way can be far off.", "It would be 23% higher without four-phonon scattering, the same with one isotope of each element, and 1% lower by relaxation times, which treat every collision as resisting the flow. Tunnelling between modes gives 63% of it, or 0.60 W/(m K), which is left out of the shares of the heat above. Our own correction for the longest sound waves, which phono3py's mesh samples poorly, gives 3% of the conductivity. In grains of 100 nm, whose walls scatter every phonon, it is 0.93 W/(m K), or 98% as much. That includes 0.60 W/(m K) of tunnelling, which was calculated again with the walls' scattering added to the modes' widths. Of the heat in those grains, tunnelling aside, half is carried below 67 cm⁻¹ and nine tenths below 365, and the lowest three branches carry 48%. With tunnelling, the conductivity within such a grain is 0.89 W/(m K) along a, 0.89 along b and 1.01 along c. Tunnelling isn't calculated again for the mean values without four-phonon scattering and with one isotope of each element, but is held at 0.60 W/(m K).", "By the fitted force constants, the lowest optical mode at Γ is 54 cm⁻¹, with 63% of its kinetic energy on O (46% on O2 and 10% on O3), 20% on Ba (12% on Ba1) and 12% on Mo; and the lowest mode of the waves that double the cell, at q = (0, 0, 3/2), is 33 cm⁻¹, moving the atoms mostly perpendicular to c, with 42% of its kinetic energy on Ba (27% on Ba4 and 10% on Ba1), 31% on O (19% on O2) and 17% on Mo. Under 40 cm⁻¹ the fit can be off by tens of cm⁻¹, and can hide a weak instability. A mode can be low because its atoms are heavy, so these shares needn't show which atom is held most loosely.", "At 600 K its phonons are strongly damped. Heat then also shifts their frequencies, which is left out, and can change the value by a third or more.", "A separate calculation of its harmonic spectrum, by frozen waves, found no imaginary mode at its own wavevectors."]}, "run_times": {"this_property": ["Drawing of randomly displaced supercells: 3 s on 4 vCPUs (Intel Xeon).", "r²SCAN+U single point, 40 runs (spin-polarised): from 10 s (120 atoms, 1 k-point) to 1.9 min (200 atoms, 4 k-points) on 16 vCPUs (AMD EPYC), summing to 36 min.", "PBEsol+U single point (40 atoms, 16 k-points, spin-polarised): 35 s on 4 vCPUs (AMD EPYC).", "PBEsol+U single point (40 atoms, 80 k-points, spin-polarised): 39 s on 16 vCPUs (AMD EPYC).", "PBEsol+U relaxation (40 atoms, 16 k-points, spin-polarised, 8 steps): 19 s on 16 vCPUs (AMD EPYC).", "PBEsol+U single point with band energies, 2 runs (40 atoms, 80 k-points, spin-polarised): 73 s (bands at 28 k-points) and 98 s (bands at 54 k-points) on 16 vCPUs (AMD EPYC).", "PBEsol+U DFPT permittivity and Born charges with their ground state (40 atoms, 36 k-points, further k-points of its own for the field's response, spin-polarised): 1.9 min on 16 vCPUs (AMD EPYC).", "phono3py and FourPhonon, phonon Boltzmann transport with three-phonon scattering and randomly sampled four-phonon processes, after a fit of force constants to given forces (20 atoms, 441 three-phonon q-points): 6.8 min on 16 vCPUs (AMD EPYC).", "Together these used 13 vCPU-hours."]}}